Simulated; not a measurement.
{"formula": "La2FeZnC", "space_group": "P4/mmm", "property": "orbital make-up of the electronic states", "method": {"name": "r²SCAN, with Löwdin's projections of the states", "program": "our DFT code", "known_error": "In our tests on 61 crystals, our DFT code and VASP agreed within 0.05 eV on a centre and 1 point on a share nine times in ten, but another choice of orbitals often changes a share by 10 to 60% of itself, and typically moves a centre by 0.1 eV, or by 0.3 for an early metal's d and 0.7 for a metal's p."}, "notes": ["Our DFT code projects the states on free atoms' orbitals, made orthogonal by Löwdin's method, and our own script averages over energy, so counts and shares are approximate.", "A shell's centre is the mean energy of the middle 80% of its filled states, over all its element's atoms, and its marks are the means around their 10% and 90% points. Its count includes its share of the bonds, so a formally empty shell has one too.", "In our tests against measurement (in arXiv:1505.05245 and arXiv:2007.11150), r²SCAN put the d states of Zn and Cd 1.6 to 3.2 eV too high.", "Energies are from the Fermi level, and states are counted down to −12 eV, or −17 for La 5d, Zn 3d and C 2p. A shell may have gaps between its marks, so its centre is a mean and needn't be a level. Weight in a distant band can pull a mark far out, and the centre too.", "Densities of states are of both spins, and are converged to about 5%, except beside narrow peaks and in dips. Those at the Fermi level are averaged over about 0.1 eV, so beside a steep edge they take in its tail.", "The rest of the states lies in shells that aren't named, such as most elements' outer s, or in no orbital, as between the atoms. Most metals' empty p shells aren't projected on, so their neighbours' counts and shares take in part of that weight.", "The d shell of La is wide enough to take in part of the neighbours' states, so its weight in the filled states and at the Fermi level can be too high.", "The f shell of La is empty in the free atom, so its count is mixed in from other states, and its weight in the filled states and at the Fermi level depends much on the projection.", "The remaining notes are on the crystal's structure and ground state.", "r²SCAN puts the magnetic metals Cr, Fe and Co too low in energy beside many of their compounds, so one that has been made can seem unstable, most of all where that element is among its competing phases.", "r²SCAN can give a metal moments that are too large, or that the real one lacks, and can choose the wrong order."], "values": {"filled_shells": {"La 5d": {"electrons_per_atom": 2.4, "centre_eV": -1.85, "lower_mark_eV": -6.0, "upper_mark_eV": -0.3}, "La 4f": {"electrons_per_atom": 0.2, "centre_eV": -1.46, "lower_mark_eV": -4.8, "upper_mark_eV": -0.2}, "Fe 3d": {"electrons_per_atom": 6.6, "centre_eV": -2.15, "lower_mark_eV": -4.0, "upper_mark_eV": -0.5}, "Zn 3d": {"electrons_per_atom": 9.9, "centre_eV": -7.25, "lower_mark_eV": -7.3, "upper_mark_eV": -7.2}, "C 2p": {"electrons_per_atom": 3.4, "centre_eV": -2.59, "lower_mark_eV": -4.6, "upper_mark_eV": -1.0}}, "states_at_the_fermi_level_per_eV_per_atom": 0.68, "mean_states_per_eV_per_atom_in_ranges_from_the_fermi_level": {"−1.5 to 0 eV": 0.87, "−0.3 to 0 eV": 0.69, "0 to 0.3 eV": 0.57, "0 to 1.5 eV": 0.61}, "shares_at_the_fermi_level_percent": {"La 5d": 51, "Fe 3d": 19, "La 4f": 6, "C 2p": 4, "the rest": 20}, "states_at_the_fermi_level_per_eV_per_atom_of_its_element": {"La 5d": 0.87, "La 4f": 0.098, "Fe 3d": 0.64, "Zn 3d": 0.011, "C 2p": 0.14}}, "structure": {"cell": {"a": 5.364, "c": 3.753}, "sites": [["La", "2e", 0, 0.5, 0.5], ["Fe", "1a", 0, 0, 0], ["Zn", "1c", 0.5, 0.5, 0], ["C", "1b", 0, 0, 0.5]], "relaxed_in": "r²SCAN", "starting_structure": "a calculated one from the Alexandria database"}, "ground_state": {"method": "r²SCAN", "program": "our DFT code", "energy_above_hull_meV_per_atom": 41, "magnetic_order": "antiferromagnetic"}, "notes_on_the_results": {"notes": ["Within 1.5 eV of the Fermi level the density of states, per eV and atom and averaged over about 0.1 eV, is highest (1.28) at the upper end of that range. Within 1.5 eV of the Fermi level it is lowest (0.26) at +1.10 eV."]}, "run_times": {"this_property": ["Our DFT code, r²SCAN single point with density of states (10 atoms, 245 k-points, 1,296-point k-mesh for the density of states, spin-polarised): 26 s on 16 vCPUs (AMD EPYC)."]}}